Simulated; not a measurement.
{"formula": "Sr2Cu3AuSn4", "space_group": "P-4m2", "property": "Mössbauer parameters", "of": {"nucleus": "197Au"}, "method": {"name": "r²SCAN", "program": "dft", "known_error": "Those of linear gold(I) were 11 to 38% too small, and those of square-planar gold(III) up to 1.9 mm/s off, most of all where the measured one is near zero."}, "notes": ["Spin–orbit coupling is left out, which can move the gradients at and beside Au and Sn. In our tests it moved some heavy elements' by next to nothing, and Bi's in Bi₂Se₃ by over half.", "The line was fitted to shifts from −1.47 to +2.45 mm/s, so one outside that range may be further off.", "The remaining notes are on the crystal's structure and ground state.", "r²SCAN puts grey tin, the reference for Sn, about 0.1 eV per atom too far below white tin, the metal (against the real difference in Mehl et al., arXiv:2010.07168). So a metal's formation energy can be about 0.1 eV too high for each Sn atom, as our fit to measured intermetallics also finds, with a wide scatter. That changes its energy above the hull only where elemental Sn is a competing phase."], "values": {"sites": {"Au": {"isomer_shift_mm_per_s": null, "quadrupole_splitting_mm_per_s": -0.31, "Vzz_1e21_V_per_m2": -2.88, "asymmetry": 0, "Vzz_axis": "along c"}}}, "structure": {"cell": {"a": 4.579, "c": 10.873}, "sites": [["Sr", "2g", 0, 0.5, 0.2436], ["Cu", "1a", 0, 0, 0], ["Cu", "2g", 0, 0.5, 0.629], ["Au", "1b", 0.5, 0.5, 0], ["Sn", "1c", 0.5, 0.5, 0.5], ["Sn", "1d", 0, 0, 0.5], ["Sn", "2g", 0, 0.5, 0.8667]], "relaxed_in": "r²SCAN", "starting_structure": "a calculated one from the Alexandria database"}, "ground_state": {"method": "r²SCAN", "program": "dft", "energy_above_hull_meV_per_atom": 30, "magnetic_order": "none"}, "notes_on_the_results": {"notes": ["The parameters are for atoms at rest. Velocities are for the γ ray of 77.3 keV. The splitting has the sign of eQVzz, for the ground level's tabulated quadrupole moment Q of +547 mb (Stone, IAEA, INDC(NDS)-0833, 2021).", "At Au the isomer shift comes out as +2.91 mm/s.", "By Löwdin's projections in the DFT code, Au's d orbitals hold 9.63 electrons, and dxy + dx²−y² − (dxz + dyz)/2 − dz² is +0.01, with z along the axis of Vzz. These counts move charge from anions to cations, so they compare only between sites with like neighbours, and to about 0.03 electron. A positive imbalance makes Vzz more positive, but uneven p orbitals, which aren't counted, often outweigh it.", "The isomer shift is against a source in Pt, from the density at the nucleus by a straight line that is fitted to the measured shifts of 12 sites. It misses those by nearly a fifth of their range, so the shift isn't given as a value."]}, "run_times": {"this_property": ["r²SCAN single point with electric field gradients (10 atoms, 1,690 k-points): 1.9 min on 4 vCPUs (Intel Xeon).", "r²SCAN single point with electric field gradients on a coarser k-mesh as a check (10 atoms, 784 k-points): 1.7 min on 4 vCPUs (Intel Xeon).", "r²SCAN single point (10 atoms, 384 k-points): 54 s on 4 vCPUs (AMD EPYC).", "Together these used 18 vCPU-minutes."]}}